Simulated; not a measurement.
{"formula": "La13Al2", "space_group": "P-1", "property": "electric field gradients and quadrupole couplings", "method": {"name": "r²SCAN", "program": "dft", "known_error": "These runs use the DFT code's usual PAW data, as the ground state did."}, "notes": ["The gradients are for atoms at rest. Vzz is the tensor's principal value of largest size. A coupling is the size of eQVzz/h, for the isotope's tabulated quadrupole moment Q (Stone, IAEA, INDC(NDS)-0833, 2021). A site's number counts its element's sites in the structure's order."], "caution": "Some of these results are doubtful; see the notes after them.", "structure": {"cell": {"a": 6.632, "b": 8.937, "c": 9.793, "alpha": 63.37, "beta": 88.27, "gamma": 85.91}, "sites": [["La", "1a", 0, 0, 0], ["La", "2i", 0.1525, 0.2088, 0.2623], ["La", "2i", 0.1936, 0.4071, 0.8226], ["La", "2i", 0.2684, 0.5045, 0.4106], ["La", "2i", 0.2956, 0.6415, 1.0021], ["La", "2i", 0.3149, 0.8438, 0.5884], ["La", "2i", 0.4912, 0.0895, 0.787], ["Al", "2i", 0.0384, 0.1644, 0.6269]], "relaxed_in": "r²SCAN", "starting_structure": "a calculated one from the Alexandria database"}, "values": {"sites": {"La1": {"Vzz_1e21_V_per_m2": -15.3, "asymmetry": 0.25, "isotope": "139La", "quadrupole_coupling_size_MHz": 76.4, "highest_NQR_line_MHz": 16.3}, "La2": {"Vzz_1e21_V_per_m2": 8.06, "asymmetry": 0.29, "isotope": "139La", "quadrupole_coupling_size_MHz": 40.1, "highest_NQR_line_MHz": 8.53}, "La3": {"Vzz_1e21_V_per_m2": 3.12, "asymmetry": 0.96, "isotope": "139La", "quadrupole_coupling_size_MHz": 15.5, "highest_NQR_line_MHz": 3.0}, "La4": {"Vzz_1e21_V_per_m2": 10.6, "asymmetry": 0.37, "isotope": "139La", "quadrupole_coupling_size_MHz": 52.9, "highest_NQR_line_MHz": 11.2}, "La5": {"Vzz_1e21_V_per_m2": -6.15, "asymmetry": 0.99, "isotope": "139La", "quadrupole_coupling_size_MHz": 30.7, "highest_NQR_line_MHz": 5.87}, "La6": {"Vzz_1e21_V_per_m2": 13.8, "asymmetry": 0.4, "isotope": "139La", "quadrupole_coupling_size_MHz": 69.0, "highest_NQR_line_MHz": 14.5}, "La7": {"Vzz_1e21_V_per_m2": -10.8, "asymmetry": 0.65, "isotope": "139La", "quadrupole_coupling_size_MHz": 53.8, "highest_NQR_line_MHz": 11.0}, "Al": {"Vzz_1e21_V_per_m2": -0.91, "asymmetry": 0.07, "isotope": "27Al", "quadrupole_coupling_size_MHz": 3.23, "highest_NQR_line_MHz": 0.968}}}, "ground_state": {"method": "r²SCAN", "program": "dft", "energy_above_hull_meV_per_atom": null, "magnetic_order": "ferromagnetic", "kind_of_order_is_decided_in_this_method": false}, "notes_on_the_results": {"notes": ["Among the atoms of Al, Vzz lies along 2 different directions.", "By Löwdin's projections in the DFT code, Al's p orbital along the axis of Vzz holds 0.76 electrons, and the two across it 0.74 each on average. These counts move charge from anions to cations, so they compare only between sites with like neighbours, and to about 0.03 electron. In our tests an imbalance of under 0.2 electron followed the gradient poorly.", "At La1, La2, La3, La4, La5, La6 and La7, a coarser mesh of k-points may change the gradient by up to a quarter, or by 0.04 × 10²¹ V/m² where it is small.", "The gradients are those of the magnetic state, whose order, uneven filling of the orbitals or slight distortion can give a site a gradient or an asymmetry that the structure's symmetry forbids. Where it makes a site's atoms differ, the largest is given. Vzz runs from −0.91 to −0.88 at Al, from +7.51 to +8.06 at La2, from −2.99 to +3.12 at La3 and from −6.15 to +6.06 at La5. An NQR line leaves out the hyperfine field of that order, which would split it.", "Where the asymmetry is near 1, Vzz's sign and axis say little.", "The remaining notes are on the crystal's structure and ground state.", "The magnetic order is undecided, since the lowest states are too close to rank with confidence. DFT often gives a metal weak moments that the real one lacks, so this one's may not be real.", "We don't give the energy above the hull, which is in doubt."]}, "run_times": {"this_property": ["r²SCAN single point with electric field gradients (15 atoms, 420 k-points, spin-polarised): 22 min on 60 vCPUs (Intel Xeon).", "r²SCAN single point with electric field gradients on a coarser k-mesh as a check (15 atoms, 180 k-points, spin-polarised): 38 min on 16 vCPUs (Intel Xeon).", "r²SCAN single point (15 atoms, 180 k-points, spin-polarised): 16 min on 16 vCPUs (AMD EPYC).", "r²SCAN single point (15 atoms, 180 k-points, spin-polarised): 15 min on 32 vCPUs (AMD EPYC).", "r²SCAN single point, with its SCF unconverged (15 atoms, 180 k-points, spin-polarised): 19 min on 16 vCPUs (AMD EPYC).", "Together these used 49 vCPU-hours."]}}